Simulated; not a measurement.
{"formula": "Fr2KYbI6", "space_group": "Fm-3m", "property": "a calculation that gave no result", "of": {"calculation": "a fit to the energies of spin orders", "settings": {"transition": "Néel"}}, "method": {"name": "a fit to the energies of spin orders, for the crystal as relaxed in r²SCAN+rVV10", "program": "The DFT code for the ground state"}, "notes": ["The remaining notes are on the crystal's structure and ground state.", "Nearly all the compounds of Fr from which the hull is built are copies of like elements' compounds, so a missing competing phase is likelier than usual.", "r²SCAN binds trivalent Yb too weakly, by about 0.6 eV for each Yb atom beyond its usual error, and divalent YbCl₂ by 0.4, in our tests against measurement. It also puts Yb's filled 4f levels too high, which narrows the gap of a compound of divalent Yb or closes it.", "Beside the open 4f shell of trivalent Ce, Eu or Yb, the gap in r²SCAN+rVV10 usually opens at the 4f levels, and was 4 to 8 times too narrow in our tests on five oxides.", "r²SCAN+rVV10 can choose the wrong magnetic order, or give one to a crystal that really has none."], "caution": "The crystal's structure or ground state is in some doubt; see the notes after the results.", "structure": {"cell": {"a": 12.474}, "sites": [["Fr", "8c", 0.25, 0.25, 0.25], ["K", "4a", 0, 0, 0], ["Yb", "4b", 0.5, 0.5, 0.5], ["I", "24e", 0.2618, 0, 0]], "relaxed_in": "r²SCAN+rVV10", "starting_structure": "a guess, made by putting other elements into another crystal's structure, with its cell estimated from like compounds, by learned potentials and a fit to DFT's volumes"}, "ground_state": {"method": "r²SCAN+rVV10", "program": "dft", "energy_above_hull_meV_per_atom": 35, "magnetic_order": "antiferromagnetic", "kind_of_order_is_decided_in_this_method": false}, "notes_on_the_results": {"notes": ["The script that sets up and analyses its runs stopped with an error, which tells nothing about the crystal or the program.", "The remaining notes are on the crystal's structure and ground state.", "The magnetic order is undecided, since the lowest states are too close to rank with confidence. The spins lie 8.8 Å or more apart and hardly couple, so they would be paramagnetic at all but the lowest temperatures.", "A distortion to a lower symmetry strains the crystal by up to 1.6% and shifts atoms by up to 0.01 Å, which is averaged out in the structure that is given."]}, "run_times": {"this_calculation": ["r²SCAN+rVV10 single point, 8 runs (spin-polarised): from 72 s (20 atoms, 36 k-points) to 15 min (40 atoms, 24 k-points) on 16 vCPUs (Intel Xeon), summing to 50 min.", "UppASD, classical Heisenberg Monte Carlo temperature scan with the model's ground state, unfinished (2 spins and 12 couplings per cell, supercells of some thousands of spins): 43 s on 16 vCPUs (AMD EPYC).", "Together these used 13 vCPU-hours."]}}